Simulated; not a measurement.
{"formula": "Rb2CuBr5", "space_group": "I4mm", "property": "spin–orbit splittings at the band edges", "method": {"name": "r²SCAN with spin–orbit coupling", "program": "dft", "known_error": "In our tests on 11 semiconductors with no atom heavier than tellurium, r²SCAN's split-off energies were typically 5% under the measured ones (in Carrier and Wei, arXiv:cond-mat/0403409), while its gaps are usually too narrow, and its spin splittings have had only one test against measurement (Sakano et al., arXiv:1205.3005)."}, "notes": ["The bands, and so the gap, were made self-consistent with spin–orbit coupling, with no atom moved.", "Coordinates of k are in the reciprocal axes of the conventional cell."], "caution": "Some of these results are doubtful; see the notes after them.", "values": {"r²SCAN_gap_without_the_coupling_eV": 0.49, "r²SCAN_gap_with_the_coupling_eV": 0.43, "valence_top_at": "near k = (0.12, 0, 0)", "conduction_bottom_at": "near k = (0.48, 0.46, 0.52)", "valence_spin_splitting_meV": 63, "valence_spin_splitting_coefficient_α_eV_Å": 0.32, "conduction_spin_splitting_meV": 19}, "structure": {"cell": {"a": 7.497, "c": 9.276}, "sites": [["Rb", "4b", 0, 0.5, 0], ["Cu", "2a", 0, 0, 0.218], ["Br", "2a", 0, 0, 0.931], ["Br", "8c", 0.2227, 0.2227, 0.2529]], "relaxed_in": "r²SCAN+rVV10", "starting_structure": "a calculated one from the Alexandria database"}, "ground_state": {"method": "r²SCAN+rVV10", "program": "dft", "energy_above_hull_meV_per_atom": 33, "magnetic_order": "none"}, "notes_on_the_results": {"notes": ["r²SCAN's gap with the coupling, 0.43 eV, is well under HSE06's with spin–orbit coupling, 0.88, which can make the spin splittings many times too large.", "Without the coupling, neither edge is a threefold level that lies clear of the other bands, so no split-off energy is given.", "Spins at the valence edge: the band's two branches lie 63 meV apart. The edge lies 0.105 Å⁻¹ from Γ, where time reversal makes them meet, and 21 meV higher than the band there. Near Γ they part by 2αk, with a linear coefficient α of 0.32 eV Å across [0 0 1] and next to nothing along it. The spins circle round the point at right angles to k, in Rashba's pattern. Their component along any one axis makes up at most 50% of their squared length, with each direction of k weighted by its splitting squared. Rashba's pattern makes up 100% of the spins' squared length, with the same weights.", "Spins at the conduction edge: the band's two branches lie 19 meV apart. The edge is a valley away from the k-points at which time reversal makes them meet, so it has no linear coefficient.", "The remaining notes are on the crystal's structure and ground state.", "In r²SCAN+rVV10, a gap as narrow as this crystal's is often half the real one, or less."]}, "run_times": {"this_property": ["r²SCAN single point, 2 runs (8 atoms): 8 s (45 k-points) and 17 s (144 k-points) on 4 vCPUs (Intel Xeon).", "r²SCAN single point with band energies, 3 runs (8 atoms, 5×5×5 k-mesh): from 12 s (bands at 17 k-points) to 20 s (bands at 62 k-points) on 4 vCPUs (Intel Xeon), summing to 51 s.", "r²SCAN+SOC single point with band energies (8 atoms, 75 k-points, with a search for the band edges over many further k-points): 13 s on 16 vCPUs (AMD EPYC).", "Together these used 8.5 vCPU-minutes."]}}